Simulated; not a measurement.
{"formula": "La3RhO6", "space_group": "R-3", "property": "surface energy and band edges", "of": {"face": "(1 0 -1 1)", "terminations": ["half a plane of O, with Rh at 0.39 Å beneath it as cut", "half a plane of O, with La at 0.25 Å beneath it as cut"]}, "method": {"name": "r²SCAN on a slab", "program": "dft"}, "notes": ["The cut leaves half of one plane on each side, and a face that ends in a whole plane can have very different values.", "The cut breaks 15.2 La–O (2.37 to 2.48 Å) and 4.3 Rh–O (2.13 Å) bonds per nm², for the two new faces together.", "The slab's two sides differ, so its energy and stress are their means, and any pair of numbers is in the order of the terminations.", "The slab is bare and stoichiometric. A learned potential (PET-OMat) chose its cut.", "The remaining notes are on the crystal's structure and ground state.", "In our tests on compounds of Rh, Ir, Pd, Pt or Au with oxygen or a halogen, the gap in r²SCAN was typically 30 to 50% narrower than HSE06's, which may itself be too wide."], "caution": "Some of these results are doubtful; see the notes after them.", "values": {"mean_surface_energy_J_per_m2": null, "ionisation_energy_eV": null, "electron_affinity_eV": null}, "structure": {"cell": {"a": 10.173, "c": 10.376}, "sites": [["La", "18f", 0.0477, 0.2686, 0.1805], ["Rh", "3a", 0, 0, 0], ["Rh", "3b", 0, 0, 0.5], ["O", "18f", 0.0308, 0.194, 0.904], ["O", "18f", 0.0394, 0.1989, 0.3992]], "relaxed_in": "r²SCAN", "starting_structure": "a calculated one from the Alexandria database", "slab": {"atoms": 120, "thickness_A": 20.1, "surface_cell": {"a": 6.82, "b": 13.63, "gamma": 83.5}}}, "ground_state": {"method": "r²SCAN", "program": "dft", "energy_above_hull_meV_per_atom": 61, "magnetic_order": "none"}, "notes_on_the_results": {"notes": ["As cut, the slab has an electric field inside, from a polar cut or from charge that passes between its sides, and it wasn't relaxed. Another termination of this face needn't have one. Such a field tilts a slab's levels, and makes its energy depend on its thickness. So its figures are unreliable, and none is given as a value."], "on_the_method": {"known_error": "None applies, since it gives no value."}}, "run_times": {"this_property": ["The learned potential PET-OMat, first guess at the structure, which DFT may not use (20 atoms): 9 s on 4 vCPUs (AMD EPYC).", "The learned potential PET-OMat, screening and relaxations of candidate slabs, 4 runs (at most 128 atoms): from 2.2 min (1 face) to 6.0 min (15 faces) on 16 vCPUs, summing to 13 min.", "r²SCAN relaxation in a fixed cell, 8 runs (cell with vacuum): from 78 s (100 atoms, 3 k-points, 9 steps) to 15 min (160 atoms, 12 k-points, 6 steps) on 16 vCPUs, summing to 39 min.", "r²SCAN single point, 12 runs: from 10 s (40 atoms, 24 k-points) to 5.7 min (160 atoms, 24 k-points, cell with vacuum) on 16 vCPUs, summing to 30 min.", "r²SCAN single point (20 atoms, 108 k-points): 69 s on 4 vCPUs (Intel Xeon).", "r²SCAN single point (20 atoms, 768 k-points): 5 s on one H100 GPU.", "r²SCAN single point (40 atoms, 320 k-points): 85 s on 16 vCPUs (AMD EPYC).", "r²SCAN single point with band energies, 3 runs (cell with vacuum): from 5.3 min (180 atoms, 6 k-points, bands at 14 k-points) to 9.0 min (120 atoms, 32 k-points, bands at 17 k-points) on 16 vCPUs, summing to 21 min.", "r²SCAN single point with band energies, 2 runs (20 atoms, bands at 1 k-point): 8 s (3×3×3 k-mesh) and 12 s (54 k-points) on 4 vCPUs (AMD EPYC).", "HSE06 single point with band energies (20 atoms, 54 k-points, bands at 2 k-points): 25 s on 16 vCPUs (AMD EPYC).", "HSE06 single point, 3 runs (cell with vacuum): from 6.1 min (80 atoms, 6 k-points) to 13 min (120 atoms, 4 k-points) on 16 vCPUs (AMD EPYC), summing to 25 min.", "Together these used 35 vCPU-hours and 5 s of an H100.", "These runs were for 4 cuts of its faces together."]}}